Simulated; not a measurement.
{"step": "C2H6* → C2H5* + H*", "face": "Al₃Ta(110)", "about": "Part of a network of reactions for the thermal atomic layer deposition of Al3Ta on itself. The slab was cut from the crystal at rev-vdW-DF2's lattice (a = 3.846, c = 8.550 Å), and is 8.1 Å thick, with its lowest 57% of atoms held and Al outermost. In rev-vdW-DF2 it had the lowest surface energy of 23 endings of 9 low-index faces that aren't polar, each in its smallest cell, at chemical potentials midway between those of the film's equilibria with its two neighbouring solids. In rev-vdW-DF2's tests of this slab with Cl, CO and an adatom, a finer k-mesh than the energies' moved an energy of adsorption by up to 0.01 eV (0.7%), a wider cell (where the site was the same) by 0.01 eV (0.6%), and more held layers by 0.04 eV (2.3%), where the percentages are of those energies' mean size.", "method": "Plane-wave PAW DFT in our DFT code. rev-vdW-DF2 made the structures and vibrations, from starts that learned potentials proposed, and r²SCAN+rVV10, optB88-vdW and RPBE are single points on those structures. optB88-vdW is close kin to rev-vdW-DF2, so their agreement shows little, and RPBE has no dispersion, so it binds large fragments too weakly. A star marks what is adsorbed. Each fragment is alone in its cell on a clean face, where a film that grows is crowded and rough. Energies are electronic, with no zero-point energy unless they say so. The slab is Al66Ta18, with its lowest 48 atoms held, in a cell of 1.40 nm² by 25 Å, with a dipole correction. Its k-mesh is 2×2 shifted for structures and 3×3 for energies, which are extrapolated from a Gaussian smearing of 0.2 eV. Each energy had a search for lower electronic states. rev-vdW-DF2's also tested for a magnet, and the other methods have spin only where it found one. Wavenumbers are with the slab held still, so by the reduced mass the stretch of a bond to one of its atoms is too low, by up to about half where that atom is much the lighter. Reactants and products are each at their lowest found, and apart, from runs that aren't among those timed here. Free molecules and solids were relaxed in rev-vdW-DF2 too, in cells and meshes of their own, and each method has one cutoff for them and the slab. Atoms count as bonded within 1.22 times the sum of their covalent radii plus 0.1 Å, and hollows of different stacking aren't told apart.", "search": "The learned potential PET-MAD began 18 scans and 40 guesses with the bonds half made, and refined the lowest, which it also tried at 24 other places. Another learned potential climbed from 32 copies of the lowest tops. DFT tried 3 of the lowest paths, and a lower one may exist. Moves between sites and conformers are taken to be faster than the step. One calculator jumped between all these structures, which is the likely cause of any warning on its trajectory's energy.", "known_errors": ["Against 15 barriers of small molecules on Ru, Rh, Ir and NiAl, derived from measurements (three are those of functionals that match molecular beams, one of them RPBE), the mean absolute error was 0.41 eV (46% of the mean size) in rev-vdW-DF2, 0.50 (55%) in r²SCAN+rVV10, 0.35 (39%) in optB88-vdW and 0.16 (18%) in RPBE. On average rev-vdW-DF2 put the 7 from the gas 0.56 eV (77%) too low, the 5 splittings on the surface 0.29 eV (31%) too low and the 3 recombinations 0.28 eV (22%) too high. In rev-vdW-DF2, 29 differences between them of over 0.2 eV (0.87 on average) were 58% off, and 86% had the right sign. So rev-vdW-DF2 missed our pass mark (0.2 eV and 25%, with differences under 50% off and 85% right in sign). RPBE met it. Trends between faces are barely tested. No measured case had a halogen, a precursor or a large ligand, or was on Mo or a silicide.", "A random 162 steps were searched again on PET-MAD alone, about three times as hard and from another seed. In rev-vdW-DF2 its top was over 0.1 eV lower (about 14% of a typical barrier) in 24, and that much higher in 11. Only 10 of the lower ones were converged saddles that lead to the products, and those were at most 0.5 eV lower.", "As a test of the program alone, VASP made r²SCAN+rVV10 single points on the same structures for 1099 steps of smaller fragments without spin. Its barriers differed from our DFT code's by a mean 0.004 eV (0.6% of their mean size), and by at most 0.03."], "outcome": "The top is a saddle that was converged on DFT's forces, with a negative curvature along its mode. DFT relaxations from its two sides gave the structures before and after it. Those could stop at 0.05 eV/Å, so either may be a shelf and no true minimum.", "top_above_the_reactants_eV": {"rev-vdW-DF2": 1.61, "r²SCAN+rVV10": 1.68, "optB88-vdW": 1.64, "RPBE": 1.82, "range": "0.21 eV, 12% of their mean size (0.07 eV without RPBE)"}, "top_above_the_free_molecule_eV": {"rev-vdW-DF2": 1.4, "r²SCAN+rVV10": 1.47, "optB88-vdW": 1.39, "RPBE": 1.9, "range": "0.51 eV, 33% of their mean size (0.08 eV without RPBE)", "signs": "agree"}, "reaction_energy_eV": {"rev-vdW-DF2": 0.56, "r²SCAN+rVV10": 0.64, "optB88-vdW": 0.52, "RPBE": 0.74, "range": "0.22 eV, 36% of their mean size (0.12 eV without RPBE)", "signs": "agree"}, "rates": {"about": "By transition-state theory, at kT/h over the highest in free energy of the top and the two sides, with no tunnelling, diffusion or count of equivalent paths. Where two fragments meet, a constant is per site, and is to be multiplied by both coverages. The adsorbate's atoms vibrate harmonically on a rigid slab, with imaginary modes and those under 50 cm⁻¹ raised to that, which understates the entropy of what is loosely bound.", "°C": [200, 300, 400], "forward": {"rev-vdW-DF2_zero_point_change_to_the_top_eV": -0.18, "rev-vdW-DF2_prefactor_over_the_top_at_300_°C_per_s": "1.5e+11", "log10_rate_constant_per_s": {"rev-vdW-DF2": [-4.1, -1.4, 0.5], "r²SCAN+rVV10": [-4.8, -2.0, 0.0], "optB88-vdW": [-4.5, -1.7, 0.2], "RPBE": [-6.4, -3.3, -1.1], "range": [2.3, 1.9, 1.6], "range_without_RPBE": [0.7, 0.6, 0.5]}}, "backward": {"rev-vdW-DF2_zero_point_change_to_the_top_eV": -0.02, "rev-vdW-DF2_prefactor_over_the_top_at_300_°C_per_s": "6.5e+12", "log10_rate_constant_per_s": {"rev-vdW-DF2": [1.8, 3.8, 5.1], "r²SCAN+rVV10": [1.9, 3.8, 5.2], "optB88-vdW": [1.0, 3.1, 4.6], "RPBE": [1.4, 3.4, 4.9], "range": [0.9, 0.7, 0.6], "range_without_RPBE": [0.9, 0.7, 0.6]}}, "from_the_gas": {"about": "Of an ideal gas that is trapped at every collision, and then either leaves or takes this step, on 15 sites a nm².", "collisions_per_site_and_s_at_10_Pa": [15000.0, 13000.0, 12000.0], "log10_chance_per_collision": {"rev-vdW-DF2": [-16.0, -13.6, -11.8], "r²SCAN+rVV10": [-16.8, -14.2, -12.3], "optB88-vdW": [-15.9, -13.5, -11.7], "RPBE": [-21.4, -18.0, -15.6], "range": [5.5, 4.5, 3.9], "range_without_RPBE": [0.9, 0.7, 0.6]}}}, "in_rev-vdW-DF2": {"apart": {"C2H6*": "no bond to the slab", "C2H5*": "C to 1 Al", "H*": "H to 2 Al"}, "along_the_path": {"before": {"eV_against_the_top_on_the_structures_mesh": -1.6, "parting_C5–H8_Å": 1.1, "bonded": "no bond to the slab"}, "top": {"eV_against_the_top_on_the_structures_mesh": 0.0, "parting_C5–H8_Å": 1.64, "bonded": "C to 1 Al; H to 2 Al"}, "after": {"eV_against_the_top_on_the_structures_mesh": -0.88, "parting_C5–H8_Å": 2.7, "bonded": "C to 1 Al; H to 2 Al"}}, "at_the_top": {"bonds_to_the_slab_Å": {"C5–Al(s)": [2.24], "H8–Al(s)": [1.73, 1.94]}, "own_bonds_Å": {"C1–H2": 1.1, "C1–H3": 1.1, "C1–H4": 1.1, "C1–C5": 1.52, "C5–H6": 1.1, "C5–H7": 1.1}, "bader_charge_e": -0.98, "bader_charges_e": {"C1": 0.03, "H2": -0.0, "H3": -0.01, "H4": -0.02, "C5": -0.39, "H6": 0.01, "H7": 0.01, "H8": -0.6}, "work_function_eV": {"clean": 4.01, "with_it": 3.94}, "largest_move_of_a_slab_atom_Å": 0.19, "wavenumbers_cm-1": "1138i 26 75 133 184 224 314 573 681 867 946 1004 1085 1179 1353 1363 1428 1435 1458 2907 2925 2958 2966 2986", "structure_Å": "C1 0.00 0.00 2.94; H2 0.05 0.04 4.04; H3 -0.95 0.47 2.64; H4 0.81 0.63 2.54; C5 0.10 -1.42 2.42; H6 -0.57 -2.11 2.95; H7 1.11 -1.86 2.50; H8 -1.09 -1.56 1.29; Al(s) 0.23 -1.39 0.18; Al(s) -2.54 -1.35 0.02"}}, "notes": ["No barrier was sought between the gas and its adsorbed state."], "run_times": ["a search for a fragment's poses with the learned potential PET-MAD (92 atoms): 185 s on 16 vCPUs (AMD EPYC).", "a search for a step's saddles with the learned potential PET-MAD (92 atoms): 1,312 s on 16 vCPUs (AMD EPYC).", "rev-vdW-DF2 search for a saddle and its ends in our DFT code, with the learned potential PET-MAD choosing the steps (92 atoms): 913 s on 16 vCPUs (AMD EPYC).", "rev-vdW-DF2 relaxation of a slab in our DFT code (84 atoms): 35 s on 16 vCPUs (AMD EPYC).", "rev-vdW-DF2 single point on a slab in our DFT code, with a search for lower electronic states, 3 runs (84 to 92 atoms): 18 to 789 s each on 16 vCPUs (AMD EPYC, Intel Xeon).", "r²SCAN+rVV10 single point on a slab in our DFT code, with a search for lower electronic states, 2 runs (84 to 92 atoms): 126 to 316 s each on 16 vCPUs (AMD EPYC, Intel Xeon).", "optB88-vdW single point on a slab in our DFT code, with a search for lower electronic states, 2 runs (84 to 92 atoms): 29 to 174 s each on 16 vCPUs (AMD EPYC, Intel Xeon).", "RPBE single point on a slab in our DFT code, with a search for lower electronic states, 2 runs (84 to 92 atoms): 28 to 43 s each on 16 vCPUs (AMD EPYC).", "searches for saddles and their ends with a learned potential, and not DFT (92 atoms): 14 s on one shared H100.", "rev-vdW-DF2 force constants of an adsorbate by finite differences in our DFT code, 2 runs (92 atoms): 397 to 541 s each on 16 vCPUs (AMD EPYC, Intel Xeon)."]}